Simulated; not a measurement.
{"series": "The ions of ReOₙ, in the gas", "what_changes": "the number of O ligands, n", "about": "These values are gathered from the members' own records, and the series may have further members that aren't given here. A pair of members is compared in the methods that have both. The methods disagree on it if two put it in opposite orders, each by more than any stated margin, and it's otherwise too close to tell if one is within that margin. Signs are counted likewise. A percentage is null where the mean size is within the margin. Agreement between methods doesn't show that they're right.", "quantities": [{"quantity": "the vertical ionisation energy, in eV", "methods_and_checks": ["Single points in PySCF, in a triple-zeta basis with diffuse functions (quadruple zeta for CCSD(T)), on ωB97X-D3(BJ) structures, with a shared spin–orbit shift and, unless the value is vertical, zero-point energy. A member may never have been made. The check that follows covers only the members that are marked as within it. On 24 measured vertical ionisation energies of transition metals' compounds (d⁰ and d¹⁰ halides and oxides, metallocenes and two carbonyls), ωB97M-V is off by a mean of 0.22 eV (2.3%), which passes the limit of 5% that was set beforehand, as do its trends."], "members": [{"member": "ReO", "note": "It's within the check. The methods disagree on the spin of ReO: the doublet is lower in r²SCAN-D4, by up to 0.04 eV. The relaxed ReO is taken as the quartet in every method. The methods disagree on the spin of ReO: the sextet is lower in PBE0-D3(BJ) and r²SCAN-D4, by up to 0.15 eV. The relaxed ReO is taken as the quartet in every method. Its own record has more doubts."}, {"member": "ReO2", "note": "It's within the check. In the reference determinant of B2GP-PLYP-D3(BJ), ReO2⁺ at the neutral's structure is a mixture of spins (⟨S²⟩ is 2.27, against 2.00 for a pure triplet), which makes B2GP-PLYP-D3(BJ) less sure.", "ωB97M-V": 9.93, "PBE0-D3(BJ)": 9.91, "r²SCAN-D4": 9.8, "B2GP-PLYP-D3(BJ)": 9.82, "CCSD(T)": 9.66}, {"member": "ReO3", "note": "It's within the check. ωB97M-V is 0.35 eV from CCSD(T) for this value, so the main value is unsure.", "ωB97M-V": 11.32, "PBE0-D3(BJ)": 11.28, "r²SCAN-D4": 11.17, "B2GP-PLYP-D3(BJ)": 10.87, "CCSD(T)": 10.97}]}, {"quantity": "the adiabatic ionisation energy, in eV", "methods_and_checks": ["Single points in PySCF, in a triple-zeta basis with diffuse functions (quadruple zeta for CCSD(T)), on ωB97X-D3(BJ) structures, with a shared spin–orbit shift and, unless the value is vertical, zero-point energy. A member may never have been made. Each ion has the lowest form that any start reached. Other isomers weren't searched for, and may lie lower. The check that follows covers only the members that are marked as within it. On 23 measured adiabatic ionisation energies of transition metals' compounds (small oxides, carbonyls, Cp compounds and three monofluorides), ωB97M-V is off by a mean of 0.22 eV (2.9%), which passes the limit of 5% that was set beforehand, as do its trends."], "members": [{"member": "ReO", "note": "The methods disagree on the spin of ReO: the doublet is lower in r²SCAN-D4, by up to 0.04 eV. The relaxed ReO is taken as the quartet in every method. The methods disagree on the spin of ReO: the sextet is lower in PBE0-D3(BJ) and r²SCAN-D4, by up to 0.15 eV. The relaxed ReO is taken as the quartet in every method. Its own record has more doubts.", "PBE0-D3(BJ)": 8.23, "B2GP-PLYP-D3(BJ)": 8.66}, {"member": "ReO2", "note": "The singlet of ReO2⁺ lies too close to its triplet to be sure of its spin.", "ωB97M-V": 9.34, "PBE0-D3(BJ)": 9.3, "r²SCAN-D4": 9.18, "B2GP-PLYP-D3(BJ)": 8.96, "CCSD(T)": 9.18}, {"member": "ReO3", "ωB97M-V": 10.75, "PBE0-D3(BJ)": 10.6, "r²SCAN-D4": 10.47, "B2GP-PLYP-D3(BJ)": 10.21, "CCSD(T)": 10.4}]}, {"quantity": "the adiabatic electron affinity, in eV", "methods_and_checks": ["Single points in PySCF, in a triple-zeta basis with diffuse functions (quadruple zeta for CCSD(T)), on ωB97X-D3(BJ) structures, with a shared spin–orbit shift and, unless the value is vertical, zero-point energy. A member may never have been made. Each ion has the lowest form that any start reached. Other isomers weren't searched for, and may lie lower. The check that follows covers only the members that are marked as within it. On 36 measured adiabatic electron affinities of transition metals' compounds (mostly oxides and carbonyls, with only two halides), ωB97M-V is off by a mean of 0.20 eV (9.8%), which passes the limit of 12% that was set beforehand, as do its trends."], "members": [{"member": "ReO", "note": "The methods disagree on the spin of ReO: the doublet is lower in r²SCAN-D4, by up to 0.04 eV. The relaxed ReO is taken as the quartet in every method. The methods disagree on the spin of ReO: the sextet is lower in PBE0-D3(BJ) and r²SCAN-D4, by up to 0.15 eV. The relaxed ReO is taken as the quartet in every method. Its own record has more doubts."}, {"member": "ReO2", "ωB97M-V": 2.61, "PBE0-D3(BJ)": 2.36, "r²SCAN-D4": 2.28, "B2GP-PLYP-D3(BJ)": 2.44, "CCSD(T)": 2.47}, {"member": "ReO3", "ωB97M-V": 3.61, "PBE0-D3(BJ)": 3.39, "r²SCAN-D4": 3.24, "B2GP-PLYP-D3(BJ)": 3.38, "CCSD(T)": 3.5}]}, {"quantity": "the peak of the total cross section for ionisation by electrons, in Å²", "methods_and_checks": ["The binary-encounter-Bethe (BEB) model, on PySCF's Hartree–Fock orbitals with its threshold moved to DFT's ionisation energy, or on G₀W₀'s levels from ωB97X-D3(BJ). Both have core potentials beyond Ne. On 1 measured peak cross section of a transition metal's compound, BEB on Hartree–Fock's levels is off by 0.30 Å² (2.0%), but that is too few to judge."], "members": [{"member": "ReO", "note": "The methods disagree on the spin of ReO: the doublet is lower in r²SCAN-D4, by up to 0.04 eV. The relaxed ReO is taken as the quartet in every method. The methods disagree on the spin of ReO: the sextet is lower in PBE0-D3(BJ) and r²SCAN-D4, by up to 0.15 eV. The relaxed ReO is taken as the quartet in every method. Its own record has more doubts.", "BEB on Hartree–Fock's levels": 6.34, "BEB on G₀W₀'s levels": 7.79}, {"member": "ReO2", "BEB on Hartree–Fock's levels": 6.8, "BEB on G₀W₀'s levels": 8.15}, {"member": "ReO3", "BEB on Hartree–Fock's levels": 7.4, "BEB on G₀W₀'s levels": 8.9}], "agreement": {"BEB on G₀W₀'s levels against BEB on Hartree–Fock's levels": {"on_each_member's_sign": {"agree": 3, "disagree": 0}, "on_each_pair's_order": {"agree": 3, "disagree": 0}, "mean_difference": 1.43, "mean_absolute_difference_as_percent_of_the_mean_size": 20.9, "mean_absolute_difference_in_changes_between_members_as_percent_of_their_mean_size": 14.2}}}, {"quantity": "the mean static electronic polarisability, in Å³", "methods_and_checks": ["ωB97M-V without its VV10 term, in PySCF, with all electrons in x2c-TZVPPall and diffuse functions. The polarisability is the electronic part alone, from the dipole in small static fields. The check that follows covers only the members that are marked as within it. On 16 measured polarisabilities (of hydrides, halides, three metallocenes and OsO4), ωB97M-V is off by a mean of 0.31 Å³ (3.6%), which passes the limit of 6% that was set beforehand, as do its trends."], "members": [{"member": "ReO", "note": "The methods disagree on the spin of ReO: the doublet is lower in r²SCAN-D4, by up to 0.04 eV. The relaxed ReO is taken as the quartet in every method. The methods disagree on the spin of ReO: the sextet is lower in PBE0-D3(BJ) and r²SCAN-D4, by up to 0.15 eV. The relaxed ReO is taken as the quartet in every method. Its own record has more doubts.", "ωB97M-V": 8.49}, {"member": "ReO2", "ωB97M-V": 6.53}, {"member": "ReO3", "ωB97M-V": 6.63}]}]}